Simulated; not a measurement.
{"formula": "TlCuPdCl5", "space_group": "C2/c", "property": "relaxed structure and formation energy", "method": {"name": "r²SCAN+U+rVV10 (U = 3 eV on Cu)", "program": "our DFT code", "known_error": "On oxides, oxysalts and halides of mono- and divalent Cu in our tests, each left out of the fit of its elements' energies, it missed measured formation enthalpies by 0.02 eV per atom on average. Its competing phases and elements may have used any of our builds. Put on one zero, their energies agreed within 0.13 meV per atom in nine of ten, but about one magnetic run in fifty ended in another state."}, "notes": ["A learned potential took the relaxation's first steps, and DFT finished it. No distortion of lower symmetry was looked for, except any that an order of spins or orbitals brings, so the crystal may be unstable against one.", "The values with spin–orbit coupling rest on a further run, with no atom moved. All the others leave it out. In our tests on six compounds, our DFT code and VASP differed by 0.01 eV per atom on average in the coupling's effect on the formation energy.", "The hull is built from a list of measured and predicted phases of these elements, in the same method. Most of those were relaxed by a learned potential and then loosely by DFT, which in a few left the potential's cell as it was.", "The energies of the metals with a U, and of O₂, F₂ and Cl₂, each have a shift that is fitted to measured formation enthalpies.", "The states at the Fermi level are averaged over about 0.1 eV.", "A label such as Cl1 counts that element's sites, in the structure's order.", "Our list of phases has no other structure of this formula, so none was compared."], "caution": "Some of these results are doubtful; see the notes after them.", "structure": {"cell": {"a": 8.232, "b": 10.664, "c": 9.545, "beta": 111.82}, "sites": [["Tl", "4e", 0, 0.3423, 0.25], ["Cu", "4e", 0, 0.7027, 0.25], ["Pd", "4a", 0, 0, 0], ["Cl", "4e", 0, 0.0499, 0.25], ["Cl", "8f", 0.099, 0.206, 0.583], ["Cl", "8f", 0.206, 0.4221, 0.9326]], "relaxed_in": "r²SCAN+U+rVV10 (U = 3 eV on Cu)", "before_relaxation": {"source": "a calculated one from the Alexandria database", "space_group": "C2/c", "cell": {"a": 8.608, "b": 11.169, "c": 9.7, "beta": 114.63}, "sites": [["Tl", "4e", 0, 0.3315, 0.25], ["Cu", "4e", 0, 0.6985, 0.25], ["Pd", "4a", 0, 0, 0], ["Cl", "4e", 0, 0.0507, 0.25], ["Cl", "8f", 0.0887, 0.2017, 0.5885], ["Cl", "8f", 0.2018, 0.4293, 0.9153]]}}, "values": {"formation_energy_eV_per_atom": -0.77, "energy_above_hull_meV_per_atom": 61, "band_gap_eV": 0.0, "states_at_fermi_level_per_eV_per_atom": 0.18, "unenhanced_sommerfeld_coefficient_mJ_per_K2_per_mol_of_atoms": 0.44, "density_g_per_cm3": 4.71, "volume_Å3_per_atom": 24.31, "magnetic_order": "none", "list_of_orders": [{"order": "spins opposed in all of the Pd–Pd pairs at 4.78 Å and none at 6.73 Å (0.2 μB on Pd)", "energy_meV_per_magnetic_atom": -2.3}, {"order": "no moments", "energy_meV_per_magnetic_atom": 0}], "formation_energy_with_spin_orbit_eV_per_atom": -0.748, "band_gap_with_spin_orbit_eV": 0.0, "states_at_fermi_level_with_spin_orbit_per_eV_per_atom": 0.18, "dimensions_of_bonding": 3, "is_polar": false, "nearest_neighbours_Å": {"Cu–Cl": 2.26, "Pd–Cl": 2.37, "Tl–Cl": 3.12}, "neighbours": {"Tl": "7 Cl at 3.12 to 3.31 Å", "Cu": "4 Cl (2 at 2.26 and 2 at 2.34 Å) [CuCl₄ tetrahedron, angles 94 to 129°]", "Pd": "6 Cl (2 at 2.37, 2 at 2.41 and 2 at 2.44 Å) [PdCl₆ octahedron]", "Cl1": "2 Pd at 2.44 Å (155° apart) and 1 Tl at 3.12 Å", "Cl2": "1 Cu at 2.26 Å, 1 Pd at 2.37 Å (Cu–Cl–Pd 118°) and 2 Tl at 3.13 and 3.31 Å", "Cl3": "1 Cu at 2.34 Å, 1 Pd at 2.41 Å (Cu–Cl–Pd 141°) and 1 Tl at 3.17 Å"}, "shortest_distances_of_other_pairs_Å": {"Tl–Cu": 3.84, "Cu–Pd": 3.97}, "lowest_mixture_of_other_formulas": [{"formula": "TlPdCl3", "space_group": "Pm-3m", "share_of_atoms": 0.625, "formation_energy_eV_per_atom": -0.877, "structure_is_from": "our own calculations"}, {"formula": "CuCl2", "space_group": "C2/m", "share_of_atoms": 0.375, "formation_energy_eV_per_atom": -0.754, "structure_is_from": "the Materials Project"}], "energy_above_that_mixture_meV_per_atom": 61}, "notes_on_the_results": {"notes": ["Through its 7 Cl, Tl shares edges with 2 Tl, 1 Cu and 4 Pd, and corners with 4 Cu. Through its 4 Cl, Cu shares an edge with 1 Tl, and corners with 4 Tl and 4 Pd. Through its 6 Cl, Pd shares edges with 4 Tl, and corners with 4 Cu and 2 Pd (Pd–Cl–Pd 155°).", "The formation energy is relative to hcp Tl, Cu's fitted energy, fcc Pd (ferromagnetic in r²SCAN+rVV10, unlike the real metal; the moments lower that metal by about 10 meV per Pd atom) and Cl₂'s fitted energy.", "This is the lowest state found from nine collinear starts. The list's distances and energies, per Pd, are from rougher runs with fewer k-points, on the structure relaxed from parallel spins. With the two compared states relaxed and with the full k-points, the lowest of them loses its moments.", "Occupations of the d shells' natural orbitals, out of 1 for each spin, with U = 3 eV on Cu: Cu, 1.00 × 2, 0.99, 0.95 × 2 in both spins.", "It has no gap, as the valence and conduction bands overlap, by at least 0.28 eV.", "With spin–orbit coupling it has no gap, as the valence and conduction bands overlap by at least 0.30 eV. Without it there is none, as they overlap by at least 0.28 eV. The two overlaps come from different k-points, so a change in them needn't all be the coupling's.", "The crystal comes out as a metal with its U, which suits insulators: a U favours moments, and an order of charges or orbitals that would open a gap can be missed."]}, "run_times": {"relaxation_and_ground_state": ["The learned potential PET-MAD, first guess at the structure, which DFT may not use (16 atoms): 15 s on 4 vCPUs (AMD EPYC).", "Our DFT code, r²SCAN+U+rVV10 single point (16 atoms, 24 k-points, spin-polarised): 37 s on 4 vCPUs (Intel Xeon).", "Our DFT code, r²SCAN+U+rVV10 single point, 18 runs (light settings): from 8 s (16 atoms, 96 k-points) to 4.3 min (32 atoms, 50 k-points, spin-polarised) on 16 vCPUs (Intel Xeon), summing to 16 min.", "Our DFT code, r²SCAN+U+rVV10 relaxation, 4 runs (16 atoms): from 34 s (96 k-points, 7 steps) to 2.9 min (240 k-points, spin-polarised, 3 steps) on 16 vCPUs (Intel Xeon), summing to 6.2 min.", "Our DFT code, r²SCAN+U+rVV10 single point with band energies, 3 runs (16 atoms, 240 k-points): from 23 s (bands at 40 k-points) to 30 s (bands at 205 k-points) on 16 vCPUs (Intel Xeon), summing to 81 s.", "Our DFT code, r²SCAN+U+rVV10 single point with density of states (16 atoms, 48 k-points, 384-point k-mesh for the density of states): 58 s on 16 vCPUs (Intel Xeon).", "Our DFT code, r²SCAN+U+rVV10+SOC single point with density of states (16 atoms, 48 k-points, 384-point k-mesh for the density of states): 11 min on 16 vCPUs (Intel Xeon).", "Our DFT code, r²SCAN+U+rVV10+SOC single point with band energies (16 atoms, 48 k-points, bands at 11 k-points): 27 s on 16 vCPUs (Intel Xeon).", "Together these used 9.7 vCPU-hours."]}}